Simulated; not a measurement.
{"formula": "LaVOSe2", "space_group": "C2/m", "property": "magnetic ground state among collinear orders", "method": {"name": "r²SCAN", "program": "dft", "known_error": "On metals of V to Ni other than oxides and halides in our tests, it told rightly whether a magnet has a net moment or is an antiferromagnet in 82 of 96, made strong magnets' net moments 14% too large on average, and gave moments to 13 of 22 that have no magnetic order."}, "notes": ["The moments are spins alone, and a site's is that within a sphere whose radius is about 0.4 of its atom's shortest bond.", "A label such as V1 counts that element's sites, in the structure's order.", "One compound that might be among its lowest competing phases, La₁₃V₇O₁₅Se₁₆ (space group Cmc2_1, with 102 atoms in its primitive cell), went uncalculated, so the energy above the hull may be too low.", "r²SCAN can give a metal moments that are too large, or that the real one lacks, and can choose the wrong order."], "caution": "Some of these results are doubtful; see the notes after them.", "structure": {"cell": {"a": 11.75, "b": 3.888, "c": 8.493, "beta": 90.05}, "sites": [["La", "4i", 0.2307, 0, 0.6966], ["V", "2a", 0, 0, 0], ["V", "2d", 0, 0.5, 0.5], ["O", "4i", 0.3366, 0, 0.443], ["Se", "4i", 0.0451, 0, 0.3006], ["Se", "4i", 0.3594, 0, 0.0354]], "relaxed_in": "r²SCAN", "starting_structure": "a measured one from the Crystallography Open Database"}, "values": {"magnetic_order": "antiferromagnetic", "kind_of_order_is_decided_in_this_method": true, "net_moment_μB_per_formula_unit": 0.0, "site_moments_μB": {"V1": [1.86, -1.86], "V2": [1.5, -1.5], "Se1": [0.03, -0.03], "Se2": [0.04, -0.04]}, "list_of_orders": [{"order": "the ground state's order (spins opposed in none of the V1–V1 pairs at 3.89 Å, none of the V1–V2 pairs at 4.67 Å and all of the V1–V1 pairs at 6.19 Å)", "energy_meV_per_magnetic_atom": -66}, {"order": "parallel spins", "energy_meV_per_magnetic_atom": 0}, {"order": "spins opposed in none of the V1–V1 pairs at 3.89 Å, half of the V1–V2 pairs at 4.67 Å and none of the V1–V1 pairs at 6.19 Å", "energy_meV_per_magnetic_atom": 13.2}, {"order": "spins opposed in all of the V1–V1 pairs at 3.89 Å, half of the V1–V2 pairs at 4.67 Å and half of the V1–V1 pairs at 6.19 Å", "energy_meV_per_magnetic_atom": 39}]}, "ground_state": {"method": "r²SCAN", "program": "dft", "energy_above_hull_meV_per_atom": 4}, "notes_on_the_results": {"notes": ["By their coarse meshes of k-points, the list's energies can be several meV off.", "Spins are parallel out to 4.67 Å, and opposed in all of the V1–V1 pairs at 6.19 Å and in all of the V2–V2 pairs at 6.19 Å. The spins form alternating (100) layers, 5.9 Å apart.", "This is the lowest state found from ten collinear starts. The list's distances and energies, per V, are from rougher runs with fewer k-points, on the structure relaxed from parallel spins. With the two compared states relaxed and with the full k-points, this state lies 65 meV per V below parallel spins. The list leaves out further states, from +14.2 up.", "The ground state's bands, in r²SCAN, touch or overlap only slightly, and that functional can close a real gap."]}}